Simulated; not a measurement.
{"formula": "MgInGaSe4", "space_group": "I-4", "property": "Pockels effect", "method": {"name": "r²SCAN perturbation theory for χ⁽²⁾, the Raman tensors and the Born charges, and r²SCAN+rVV10 finite displacements for the vibrations at Γ, in a clamped cell at 0 K and at low optical frequency", "program": "The DFT code, with our own scripts for combining those by Veithen, Gonze and Ghosez's formula", "known_error": "In our tests on ten bulk crystals with gaps over 1.5 eV in r²SCAN, a main entry was typically 16% from the measured one and 0.6 to 1.3 times it, but three or four times off against films of AlN and GaN, and other entries were rougher."}, "notes": ["r is in Voigt's notation, with x, y and z along a, b and c. Symmetry gives the entries that aren't listed, and all change sign in the inverted crystal.", "Each largest value is over all polarisations of the light and directions of the field. The field's sense, which isn't given, is the one that makes r positive, and its parts' signs follow that.", "A field E changes the refractive index n by −n³rE/2.", "The remaining notes are on the crystal's structure and ground state.", "The gap in r²SCAN+rVV10 is typically 20 to 30% too narrow, by our tests."], "values": {"largest_r_pm_per_V": 3.9, "largest_n3r_pm_per_V": 58.0, "largest_n3r_over_the_permittivity_along_the_field_pm_per_V": 6.41, "of_the_largest_r": {"light_polarised": "at θ = 62° from z and φ = −38° from x", "field": "at θ = 42° from z and φ = −37° from x", "electrons_part_pm_per_V": 3.6, "ions_part_pm_per_V": 0.3, "clamped_permittivity_along_the_field": 9.2, "vibrations_that_give_most": [{"frequency_cm-1": 98, "part_pm_per_V": 0.78, "kinetic_energy": "59% on Se and 26% on In"}, {"frequency_cm-1": 201, "part_pm_per_V": -0.57, "kinetic_energy": "69% on Se and 30% on In"}, {"frequency_cm-1": 97, "part_pm_per_V": 0.24, "kinetic_energy": "65% on Se, 19% on Ga and 13% on In"}]}, "of_the_largest_n3r_over_the_permittivity": {"light_polarised": "at θ = 55° from z and φ = −39° from x", "field": "at θ = 56° from z and φ = −36° from x", "refractive_index": 2.463, "r_pm_per_V": 3.84, "electrons_part_pm_per_V": 3.63, "ions_part_pm_per_V": 0.21, "clamped_permittivity_along_the_field": 8.94, "vibrations_that_give_most": [{"frequency_cm-1": 98, "part_pm_per_V": 0.51, "kinetic_energy": "59% on Se and 26% on In"}, {"frequency_cm-1": 201, "part_pm_per_V": -0.38, "kinetic_energy": "69% on Se and 30% on In"}]}, "r_pm_per_V": {"r63": -3.62, "r41": -3.02, "r13": 0.91, "r51": 0.82}, "electrons_parts_pm_per_V": {"r63": -3.09, "r41": -2.98, "r13": 0.93, "r51": 0.89}, "ions_parts_pm_per_V": {"r63": -0.53, "r41": -0.04, "r13": -0.02, "r51": -0.07}, "refractive_indices_for_light_polarised": {"across c": 2.449, "along c": 2.493}}, "structure": {"cell": {"a": 5.708, "c": 11.333}, "sites": [["Mg", "2a", 0, 0, 0], ["In", "2c", 0, 0.5, 0.25], ["Ga", "2b", 0, 0, 0.5], ["Se", "8g", 0.2142, 0.2604, 0.629]], "relaxed_in": "r²SCAN+rVV10", "starting_structure": "a calculated one, made by putting other elements into a structure from the Materials Project or the Crystallography Open Database and relaxing it with the learned potential PET-OMat"}, "ground_state": {"method": "r²SCAN+rVV10", "program": "dft", "energy_above_hull_meV_per_atom": 6, "magnetic_order": "none"}, "notes_on_the_results": {"notes": ["The electrons' response keeps r²SCAN's own gap, which is about 2.1 eV on its k-mesh, though a mesh can miss the band edges. The cell is clamped, as above its acoustic resonances, so the part that a piezoelectric strain adds is left out.", "The product n³r is largest for about the same light and field as r."]}, "run_times": {"this_property": ["r²SCAN DFPT Raman tensors and χ⁽²⁾ with their ground state (7 atoms, 4×4×4 k-mesh, 9×9×9 k-mesh for the density and further k-points of its own for the field's response): 4.8 min on 16 vCPUs (Intel Xeon).", "r²SCAN+rVV10 finite-difference Γ-point phonons with their ground state (7 atoms, 75 k-points): 31 s on 16 vCPUs (AMD EPYC).", "r²SCAN DFPT permittivity and Born charges with their ground state (7 atoms, 75 k-points, 7×7×7 k-mesh for the density and further k-points of its own for the field's response): 30 s on 16 vCPUs (AMD EPYC).", "Together these used 93 vCPU-minutes."]}}